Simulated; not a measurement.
{"formula": "SnS", "space_group": "Cmcm", "property": "point defect", "of": {"defect": "P on S's site"}, "method": {"name": "HSE06 supercell at one k-point, with the atoms held where r²SCAN+rVV10 left them after a search in PBEsol, and corrected for its size", "program": "VASP 6.6.1, with our DFT code for the band gap and the permittivities, and pydefect 0.10.1 for the correction", "known_error": "Only two deep acceptors' levels were checked, which were 0.06 and 0.13 eV deeper than measured."}, "notes": ["Charges from +1 to −1 were calculated, in a supercell of 48 atoms whose images lie 11.6 Å apart. There, at one mean-value k-point, away from Γ, VASP relaxed seven defect structures with PBEsol, and then, with r²SCAN+rVV10, the best at each charge that the defect held. A relaxation stops, often at its first step in the second functional, once it is predicted to gain under 4 meV more in the first or 8 meV in the second, and that gain is counted. One that runs out of steps may have up to 50 meV left. The size correction (after Kumagai and Oba) uses a static permittivity taken as 20 to over 200 by axis. In our DFT code's perturbation theory with r²SCAN a polar vibration is imaginary, at 97i cm⁻¹, so the crystal has no static permittivity of its own, and that vibration is taken as real and very soft.", "Only the nearest neighbours are listed, so longer bonds may be left out.", "A shallow level's depth isn't the hybrid's own, since the model takes its mass and permittivity from the study in r²SCAN.", "The remaining notes are on the crystal's structure and ground state.", "A real form can lie above another if it is made at high pressure or temperature. DFT can also misrank two forms, as r²SCAN puts rutile above anatase, and hcp Co above bcc."], "caution": "Some of these results are doubtful; see the notes after them.", "structure": {"cell": {"a": 4.062, "b": 11.565, "c": 4.063}, "sites": [["Sn", "4c", 0, 0.1251, 0.25], ["S", "4c", 0, 0.3476, 0.25]], "relaxed_in": "r²SCAN+rVV10", "starting_structure": "a calculated one from the Materials Project"}, "values": {"host_band_gap_eV": 0.56, "stable_charges": [0, -1], "transition_levels": [{"charges": "0/-1", "above_valence_band_eV": 0.0, "below_conduction_band_eV": 0.56, "kind": "shallow acceptor"}]}, "ground_state": {"method": "r²SCAN+rVV10", "program": "our DFT code", "energy_above_hull_meV_per_atom": 23, "magnetic_order": "none"}, "notes_on_the_results": {"notes": ["By its imaginary polar vibration the perfect crystal would distort at 0 K, and these numbers are for the undistorted form.", "VASP then ran HSE06 on three of the defect's structures and on the perfect cell, with the atoms held. Those are the states that were stable in r²SCAN or might become so, and the hybrid hasn't tested any other charge. The valence-band top is the perfect cell's highest level, moved by r²SCAN's step from its k-point to the true top, and the gap of 0.6 eV is HSE06's by our DFT code. These values leave out spin–orbit coupling, which narrows the ground state's gap by 0.02 eV.", "As the Fermi level rises through the gap, the defect's charge goes from 0 to −1. (0/−1) is shallow: no deeper state of its hole was found, and a hydrogen-like model with a calculated band mass of 0.13 free-electron masses binds it by under 0.01 eV. No positive state was found to be stable in the gap (though the crossing (+1/−1) lies only 0.10 eV inside the valence band).", "Counting from the valence-band top, the study from r²SCAN+rVV10's energies, in the same gap, has (0/−1) shallow, under 0.01 eV from the valence-band top by a hydrogen-like model.", "At a charge of −1, it has 5 Sn at 2.57 to 2.89 Å, where S had 5 Sn at 2.57 to 2.89 Å.", "The remaining notes are on the crystal's structure and ground state.", "The crystal lies 23 meV per atom above another structure of this formula, a measured one (COD 8104281) in space group Pnma.", "In r²SCAN+rVV10, a gap as narrow as this crystal's is often half the real one, or less."]}, "run_times": {"this_property": ["Our DFT code, r²SCAN single point, 2 runs (4 atoms): 3 s (120 k-points) and 7 s (400 k-points) on 4 vCPUs (AMD EPYC).", "Our DFT code, r²SCAN single point with band energies, 5 runs (4 atoms): from 5 s (240 k-points, bands at 10 k-points) to 8 s (240 k-points, bands at 239 k-points) on 4 vCPUs (AMD EPYC), summing to 30 s.", "Our DFT code, HSE06 single point with band energies (4 atoms, 300 k-points, bands at 5 k-points): 54 s on 16 vCPUs (Intel Xeon).", "Our DFT code, r²SCAN DFPT Γ-point phonons, permittivity and Born charges with their ground state (4 atoms, 240 k-points, 750-point k-mesh for the density and further k-points of its own for the field's response): 36 s on 16 vCPUs (AMD EPYC).", "pydefect, finite-size charge corrections, 8 runs: 2 to 4 s each on 4 vCPUs (AMD EPYC), summing to 25 s.", "Its runs, timed or not, include those on the perfect crystal, and the semilocal search for the defect's structures."]}}